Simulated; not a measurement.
{"reaction": "BiH2Me → BiH2 + Me", "what": "Loss of Me from dihydrido(methyl)bismuth as a radical, in the gas", "ligands": {"Me": "methyl"}, "about": "Each species is calculated as one uncharged molecule in vacuum, in its lowest form found, whatever its form in a real solid, liquid or vapour. Molecules are chosen to fill series, and some have never been made.", "series": ["Loss of Me from MH2Me as a radical, in the gas", "Loss of X from BiH2X as a radical, in the gas", "Loss of Me from BiMeZ2 as a radical, in the gas"], "method": {"program": "The DFT code, in Gaussian basis sets, with all electrons and scalar relativity (X2C).", "structures": "Shapes, conformers and spins were searched with the learned potential OrbMol-v2. The lowest few of each spin were then relaxed in PBE0-D3(BJ), which also gave the harmonic vibrations. That used x2c-TZVPPall on C and H, and the energies' basis on other atoms.", "energies": "Single points on those structures, each with a search for lower electronic states, in x2c-TZVPPall (quadruple zeta from K on) with added diffuse functions, and with no counterpoise correction. Open shells are unrestricted, and so is a singlet where that lowers it. Each species has the spin that is lowest in ωB97M-V, which is the main method. ωB97M(2) is a double hybrid.", "CCSD(T)": "On restricted Hartree–Fock orbitals, in x2c-TZVPPall, plus MP2's change on going to x2c-QZVPPall with added diffuse functions. Hf to Hg instead have cc-pwCVTZ-PP and cc-pwCVQZ-PP, with core potentials. The valence is correlated, with any shells just under it, and the rest is frozen. It isn't extrapolated to a complete basis.", "thermal_terms": "An ideal gas at 1 bar, of rigid rotors with PBE0-D3(BJ)'s unscaled harmonic vibrations. The entropy of modes under about 100 cm⁻¹ is damped by Grimme's formula. Only one conformer counts, so entropies and free energies of floppy molecules are rough. All the methods share these terms, and the spin–orbit shift.", "charges_and_bond_orders": "Intrinsic charges and spin populations come from the DFT code's own form of intrinsic atomic orbitals, and bond orders are Wiberg–Mayer indices in similar orbitals.", "spin_orbit_coupling": "Its shift is that of self-consistent two-component PBE0, in a triple-zeta basis with spin–orbit core potentials on heavy atoms. A light degenerate radical has its first-order lowering instead, and a free F, Cl or Br atom has its hydride's shift plus that lowering (an atom's from the DFT code's built-in PBE atom)."}, "check_against_measurements": "This reaction counts as unchecked, as the check had too few cases like it. On 36 measured main-group bond enthalpies (nearly all to H, halogens or alkyls, and none of them to Ga or In), ωB97M-V is off by a mean of 10 kJ/mol (3.1%), and passes the marks that were set beforehand.", "check_of_the_search": "Of 139 random reactions that were searched again, with 2.5 times the effort and other random starts, 0 of 263 species and 2 of 32 saddles came out over 4 kJ/mol lower. The largest fall in a barrier was 41 kJ/mol (13%). The reaction enthalpies moved by a mean of 0.1 kJ/mol (0.04%). That leaves out 1 whose repeat hadn't ended.", "products_less_reactants": {"enthalpy_at_298_K_kJ_per_mol": {"ωB97M-V": 202.8, "PBE0-D3(BJ)": 202.2, "r²SCAN-D4": 185.7, "ωB97M(2)": 208.4, "CCSD(T)": 203.8}, "agreement": "The 5 values agree on its sign. They span 23 kJ/mol, or 11% of ωB97M-V's.", "its_parts_kJ_per_mol": {"ωB97M-V electronic energy": 226.8, "spin–orbit shift": -8.2, "PBE0-D3(BJ) zero-point energy": -22.2, "heating to 298 K": 6.5}, "PBE0-D3(BJ)_entropy_at_298_K_J_per_mol_K": 143, "ωB97M-V_Gibbs_energy_at_1_bar_kJ_per_mol": {"298 K": 160, "500 K": 131, "700 K": 102}, "D3(BJ)_dispersion's_part_of_PBE0's_value_kJ_per_mol": 5.7}, "the_broken_bond_in_PBE0-D3(BJ)": {"ligand": "Me", "distances_Å": {"Bi–C": 2.255}, "bond_order": 0.98, "relaxed_force_constant_N_per_m": 180, "ligand's_intrinsic_charge_e": -0.21, "ligand's_Bader_charge_e": -0.28, "electronic_energy_to_part_the_unrelaxed_fragments_kJ_per_mol": 253, "their_relaxation_afterwards_kJ_per_mol": {"the rest": 0, "the ligand": -27}}, "ceilings_on_the_rate": {"method": "A rough ceiling, as no path was searched: the equilibrium constant, times the rate at which the two products would rejoin if every collision of hard spheres 5 Å across did so, and at most kT/h. A barrier to rejoining, a change of spin or the need to line up makes the real rate lower, perhaps by powers of ten. It's the forward rate alone, in the high-pressure limit, so a small molecule at a reactor's pressure can be far slower, and a surface far faster. The rates aren't checked against measurements, and an error of 10 kJ/mol changes one 8-fold at 300 °C. The methods share their entropies, whose error can be tenfold too, and isn't in the spread.", "200 °C": {"log10_of_the_rate_per_s": {"ωB97M-V": -4.9, "PBE0-D3(BJ)": -4.8, "r²SCAN-D4": -3.0, "ωB97M(2)": -5.5, "CCSD(T)": -5.0}, "spread_across_methods_in_powers_of_ten": 2.5, "in_ωB97M-V": {"set_by": "the products' parting", "ΔH_kJ_per_mol": 203, "log10_of_the_prefactor_of_exp(−ΔH/RT)_per_s": 17.6}}, "300 °C": {"log10_of_the_rate_per_s": {"ωB97M-V": -1.0, "PBE0-D3(BJ)": -0.9, "r²SCAN-D4": 0.6, "ωB97M(2)": -1.5, "CCSD(T)": -1.1}, "spread_across_methods_in_powers_of_ten": 2.1, "in_ωB97M-V": {"set_by": "the products' parting", "ΔH_kJ_per_mol": 203, "log10_of_the_prefactor_of_exp(−ΔH/RT)_per_s": 17.5}}, "400 °C": {"log10_of_the_rate_per_s": {"ωB97M-V": 1.7, "PBE0-D3(BJ)": 1.8, "r²SCAN-D4": 3.1, "ωB97M(2)": 1.3, "CCSD(T)": 1.7}, "spread_across_methods_in_powers_of_ten": 1.8, "in_ωB97M-V": {"set_by": "the products' parting", "ΔH_kJ_per_mol": 202, "log10_of_the_prefactor_of_exp(−ΔH/RT)_per_s": 17.4}}}, "species": [{"species": "BiH2Me", "name": "dihydrido(methyl)bismuth", "formula": "CH5Bi", "spin": "singlet", "starts_relaxed": {"by the learned potential": 24, "by DFT, until clearly higher": 3}, "in_PBE0-D3(BJ)": {"bonds_to_the_centre": [{"ligand": "H", "count": 2, "distances_Å": {"Bi–H": 1.789}, "bond_order": 0.98, "relaxed_force_constant_N_per_m": 195, "ligand's_intrinsic_charge_e": -0.11}, {"ligand": "Me", "count": 1, "distances_Å": {"Bi–C": 2.255}, "bond_order": 0.98, "relaxed_force_constant_N_per_m": 180, "ligand's_intrinsic_charge_e": -0.21}], "angles_degrees": {"C–Bi–H": [93], "H–Bi–H": [90]}, "centre's_charge_e": {"intrinsic": 0.43, "Bader": 0.87}, "dipole_moment_D": 0.93, "highest_filled_level_eV": -7.19, "orbital_gap_eV": 6.6, "zero_point_energy_kJ_per_mol": 126.9, "entropy_at_298_K_J_per_mol_K": 294, "strongest_harmonic_infrared_bands_[cm⁻¹,km/mol]": [[474, 28], [767, 21], [799, 30], [1815, 519], [3075, 13]], "atoms_Å": "Bi 0.000 0.000 0.000; H -0.263 -1.238 1.265; H 0.143 1.267 1.255; C 2.225 -0.360 -0.050; H 2.618 -0.421 0.961; H 2.409 -1.292 -0.581; H 2.693 0.464 -0.586"}}, {"species": "BiH2", "name": "bismuth dihydride", "formula": "H2Bi", "spin": "doublet", "⟨S²⟩_in_ωB97M-V": 0.753, "starts_relaxed": {"by the learned potential": 8, "by DFT, until clearly higher": 3}, "in_PBE0-D3(BJ)": {"bonds_to_the_centre": [{"ligand": "H", "count": 2, "distances_Å": {"Bi–H": 1.788}, "bond_order": 0.99, "relaxed_force_constant_N_per_m": 197, "ligand's_intrinsic_charge_e": -0.09}], "angles_degrees": {"H–Bi–H": [90]}, "centre's_charge_e": {"intrinsic": 0.19, "Bader": 0.57}, "centre's_intrinsic_spin_population": 1.06, "dipole_moment_D": 0.89, "highest_filled_level_eV": -6.08, "orbital_gap_eV": 3.09, "zero_point_energy_kJ_per_mol": 26.5, "entropy_at_298_K_J_per_mol_K": 243, "strongest_harmonic_infrared_bands_[cm⁻¹,km/mol]": [[773, 23], [1827, 461]], "atoms_Å": "Bi 0.000 0.000 0.000; H -1.733 -0.134 -0.418; H 0.311 -1.560 -0.816"}}, {"species": "Me", "name": "methyl radical", "formula": "CH3", "smiles": "[CH3]", "spin": "doublet", "⟨S²⟩_in_ωB97M-V": 0.753}], "run_times": ["search over shapes, conformers and spins, with the learned potential OrbMol-v2, 3 runs (3 to 7 atoms): 12 to 47 s each on 4 vCPUs (AMD EPYC).", "PBE0-D3(BJ) relaxations and vibrations, in the DFT code, 3 runs (3 to 7 atoms): 14 to 188 s each on 4 vCPUs (AMD EPYC, Intel Xeon).", "single points in four functionals, with PBE0's charges and bond orders, in the DFT code, 3 runs (3 to 7 atoms): 15 to 59 s each on 4 vCPUs (AMD EPYC).", "PBE0 single points without and with spin–orbit coupling, in the DFT code, 3 runs (3 to 7 atoms): 3 to 8 s each on 4 vCPUs (AMD EPYC).", "CCSD(T) in a triple-zeta basis, and MP2 in a quadruple-zeta one, in the DFT code (7 atoms): 18 s on 8 vCPUs (AMD EPYC).", "CCSD(T) in a triple-zeta basis, and MP2 in a quadruple-zeta one, in the DFT code, 2 runs (3 to 4 atoms): 4 to 8 s each on 4 vCPUs (AMD EPYC).", "PBE0-D3(BJ) single points of the two unrelaxed fragments, in the DFT code (3 atoms): 5 s on 4 vCPUs (AMD EPYC)."]}